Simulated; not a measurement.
{"formula": "MoO3", "space_group": "P6/mmm", "property": "orbital make-up of the electronic states", "method": {"name": "r²SCAN, with Löwdin's projections of the states", "program": "our DFT code", "known_error": "In our tests on 61 crystals, our DFT code and VASP agreed within 0.05 eV on a centre and 1 point on a share nine times in ten, but another choice of orbitals often changes a share by 10 to 60% of itself, and typically moves a centre by 0.1 eV, or by 0.3 for an early metal's d and 0.7 for a metal's p."}, "notes": ["Our DFT code projects the states on free atoms' orbitals, made orthogonal by Löwdin's method, and our own script averages over energy, so counts and shares are approximate.", "A shell's centre is the mean energy of the middle 80% of its filled states, over all its element's atoms, and its marks are the means around their 10% and 90% points. Its count includes its share of the bonds, so a formally empty shell has one too.", "What a shell has below the lowest energy that is counted, as in the 2s bands of N, O and F, is left out, so its count can be short.", "Energies are from the valence-band top, and states are counted down to −12 eV. A shell may have gaps between its marks, so its centre is a mean and needn't be a level. Weight in a distant band can pull a mark far out, and the centre too.", "The shares of the highest filled and the lowest empty state are means over any states that are degenerate with them. Those within 0.3 eV can differ, since a flatter band nearby can outweigh that state.", "The rest of the states lies in shells that aren't named, such as most elements' outer s, or in no orbital, as between the atoms. Most metals' empty p shells aren't projected on, so their neighbours' counts and shares take in part of that weight."], "caution": "The crystal's structure or ground state is in some doubt; see the notes after the results.", "values": {"filled_shells": {"Mo 4d": {"electrons_per_atom": 3.3, "centre_eV": -4.53, "lower_mark_eV": -6.7, "upper_mark_eV": -2.5}, "O 2p": {"electrons_per_atom": 4.7, "centre_eV": -2.77, "lower_mark_eV": -5.7, "upper_mark_eV": -0.7}}, "shares_within_0.3_eV_of_the_valence_band_top_percent": {"O 2p": 99}, "shares_within_0.3_eV_of_the_conduction_band_bottom_percent": {"Mo 4d": 92, "O 2p": 8, "the rest": 1}, "shares_of_the_highest_filled_state_percent": {"O 2p": 100}, "shares_of_the_lowest_empty_state_percent": {"Mo 4d": 100}}, "structure": {"cell": {"a": 7.375, "c": 3.79}, "sites": [["Mo", "3f", 0.5, 0, 0], ["O", "3g", 0.5, 0, 0.5], ["O", "6l", 0.2149, 0.4298, 0]], "relaxed_in": "r²SCAN", "starting_structure": "a calculated one from the Alexandria database"}, "ground_state": {"method": "r²SCAN", "program": "our DFT code", "energy_above_hull_meV_per_atom": 111, "magnetic_order": "none"}, "notes_on_the_results": {"notes": ["The remaining notes are on the crystal's structure and ground state.", "The crystal lies 111 meV per atom above another structure of this formula, one from the Materials Project in space group P2_1/c.", "Another structure of this formula, a measured one (COD 9014987) in space group Pnma, lies 83 meV per atom below the crystal.", "In r²SCAN, a gap as narrow as this crystal's is often half the real one, or less."]}, "run_times": {"this_property": ["Our DFT code, r²SCAN single point with density of states (12 atoms, 200 k-points, 1,215-point k-mesh for the density of states): 9 s on 16 vCPUs (AMD EPYC)."]}}